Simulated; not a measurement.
{"formula": "C16H12FNO3", "space_group": "P-1", "property": "effective masses", "method": {"name": "r²SCAN+rVV10 without spin–orbit coupling or phonons, as the bare bands' conductivity masses, averaged over each edge's carriers at 300 K", "program": "The DFT code and BoltzTraP2 26.3.1"}, "notes": ["A carrier's mass is the harmonic mean over directions.", "The distance to the next band is the least at one k-point, among the states within 0.1 eV of the edge.", "A density-of-states mass gives the effective density of states at 300 K, and can lie under the conductivity mass where a band isn't parabolic.", "Values are capped at 50 mₑ. A heavier mass is only rough, and the interpolation's noise can make it far too light.", "Coordinates of k are in the reciprocal axes of the conventional cell.", "The remaining notes are on the crystal's structure and ground state.", "In a crystal of molecules, the gap in r²SCAN+rVV10 was typically 35 to 45% narrower than by G₀W₀ in our tests."], "structure": {"cell": {"a": 6.825, "b": 7.613, "c": 12.561, "alpha": 98, "beta": 103.38, "gamma": 95.52}, "sites": [["C", "2i", 0.0111, 0.112, 0.3225], ["C", "2i", 0.0422, 0.8021, 0.0442], ["C", "2i", 0.069, 0.9609, 0.3665], ["C", "2i", 0.0837, 0.7119, 0.9502], ["C", "2i", 0.0753, 0.3924, 0.1292], ["C", "2i", 0.0846, 0.1608, 0.6215], ["C", "2i", 0.1507, 0.2077, 0.9372], ["C", "2i", 0.1916, 0.8604, 0.707], ["C", "2i", 0.2468, 0.3992, 0.5732], ["C", "2i", 0.2738, 0.4028, 0.1153], ["C", "2i", 0.2889, 0.1349, 0.6492], ["C", "2i", 0.3082, 0.3103, 0.0183], ["C", "2i", 0.344, 0.9842, 0.6917], ["C", "2i", 0.4114, 0.2815, 0.6138], ["C", "2i", 0.4038, 0.6145, 0.3007], ["C", "2i", 0.4481, 0.5069, 0.2008], ["H", "2i", 0.0683, 0.6393, 0.4604], ["H", "2i", 0.0414, 0.4652, 0.2018], ["H", "2i", 0.1284, 0.2101, 0.3121], ["H", "2i", 0.1747, 0.1372, 0.8613], ["H", "2i", 0.2278, 0.9448, 0.3948], ["H", "2i", 0.2366, 0.7218, 0.9391], ["H", "2i", 0.2319, 0.7412, 0.7401], ["H", "2i", 0.2967, 0.7075, 0.2742], ["H", "2i", 0.3264, 0.5227, 0.3426], ["H", "2i", 0.4606, 0.3226, 0.0064], ["H", "2i", 0.4586, 0.6955, 0.5079], ["H", "2i", 0.5016, 0.9604, 0.7116], ["O", "2i", 0.2763, 0.5366, 0.5339], ["O", "2i", 0.3766, 0.4961, 0.8071], ["O", "2i", 0.4729, 0.2065, 0.5183], ["N", "2i", 0.0654, 0.3196, 0.5777], ["F", "2i", 0.1979, 0.9017, 0.1218]], "relaxed_in": "r²SCAN+rVV10", "starting_structure": "a measured one from the Crystallography Open Database"}, "values": {"electron_mass_mₑ": 6.8, "electron_masses_by_direction_mₑ": {"at 7° from [110]": 2.9, "along [1−10]": 11, "normal to the ab plane": "over 50"}, "electron_density_of_states_mass_mₑ": 6.5, "effective_density_of_conduction_states_at_300_K_per_cm3": 4.2e+20, "conduction_bottom_at": "zone-boundary point k = (0, 0, 0.5)", "distance_to_the_next_conduction_band_eV": 0.12, "hole_mass_mₑ": 17, "hole_masses_by_direction_mₑ": {"at 6° from b": 7.3, "at 9° from c": 33, "at 6° from the normal to the bc plane": "over 50"}, "hole_density_of_states_mass_mₑ": 9.5, "effective_density_of_valence_states_at_300_K_per_cm3": 7.3e+20, "valence_top_at": "zone-boundary point k = (0, 0.5, 0)", "distance_to_the_next_valence_band_eV": 0.36}, "ground_state": {"method": "r²SCAN+rVV10", "program": "dft", "energy_above_hull_meV_per_atom": 240, "magnetic_order": "none"}, "notes_on_the_results": {"notes": ["Electrons, whose edge lies at the zone-boundary point k = (0, 0, 0.5): 2.90 mₑ at 7° from [110], 10.8 along [1−10] and 310 normal to the ab plane, with a harmonic mean of 6.80. Their density-of-states mass, with all bands and valleys, is 6.49 mₑ. At the edge's own wavevector, the next band lies 0.30 eV higher. Among the states within 0.1 eV of the edge, that vertical distance falls to about 0.12 eV.", "Holes, whose edge lies at the zone-boundary point k = (0, 0.5, 0): 7.34 mₑ at 6° from b, 32.7 at 9° from c and 95 at 6° from the normal to the bc plane, with a harmonic mean of 16.9. Their density-of-states mass, with all bands and valleys, is 9.47 mₑ. At the edge's own wavevector, the next band lies 0.41 eV lower. Among the states within 0.1 eV of the edge, that vertical distance falls to about 0.36 eV."], "on_the_method": {"known_error": "We have no test on crystals of molecules or on bands as narrow as its electrons' and holes', whose masses depend strongly on the functional, and whose real carriers often hop as small polarons."}}, "run_times": {"this_property": ["r²SCAN+rVV10 single point with band energies, 4 runs (66 atoms, 18 k-points): from 19 s (bands at 46 k-points) to 91 s (bands at 320 k-points) on 16 vCPUs (Intel Xeon), summing to 4.0 min.", "BoltzTraP2, band interpolation and Boltzmann transport (66 atoms, 4 bands, 299 irreducible k-points): 2 s on 4 vCPUs (Intel Xeon).", "Together these used 63 vCPU-minutes."]}}